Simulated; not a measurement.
{"material": "amorphous SiO₂/largely crystalline HfO₂ with an oxide layer of 50% Ca and 50% Na", "family": "dipole layers between amorphous silica and largely crystalline hafnia", "design": {"dopant": "Na", "codopant": "Ca", "share": 50}, "added_cations_1e14_per_cm2": {"Ca": 3.63, "Na": 3.63}, "method": "Learned potentials made this structure. NEP89 quenched the two films, and PET-MAD relaxed them, and then, with every mass set to 25 u, melted the middle of the stack at 5000 K, held it at 3200 K for 4.5 ps, cooled it to 1400 K in 9 ps and then to 100 K, and relaxed it. r²SCAN at 500 eV (PAW, Γ point, dipole correction) then relaxed it for up to 12 steps, towards 0.12 eV/Å. Atoms tagged 0 stayed where the potentials put them, and those tagged 2 moved as one body. The undoped stacks' and crystalline oxides' values were calculated beforehand in the DFT code, with the same PAW files. A threshold shift is the vacuum step of a blank, which is the same stack with a layer of HfO₂, less this stack's.", "check_against_measurements": "This method missed its check: for six elements, differences between mean shifts were 0.32 V off, where 0.25 was allowed and predicting no change gives 0.44. That supports a large change's direction, and not its size. The other quantities are unchecked. No measured shift was compared for Ca. No measured shift was compared for Na.", "limits": "There is no silicon channel, gate metal or fixed charge, and the layer was put at the interface by hand. The potentials have no explicit long-range electrostatics. PET-MAD's energies favour large dipoles more than r²SCAN's do, so it probably exaggerates differences between layers. The slab's free faces can set its gap. The melt's height is fixed by an assumed volume for each oxide, which the added thickness mostly repeats.", "note": "This is one small glass. Its step scatters from glass to glass by 0.6 to 1.2 V, depending on the layer, so only the mean of many is a prediction. A state's shares are as the DFT code divides it among the atoms, and another division would give other shares.", "zero_of_the_shifts": "The blank only adds HfO₂ to HfO₂, which should shift nothing, yet its vacuum step lies 0.26 ± 0.05 V from that of the stack with no layer, for an unknown cause. So the zero of these shifts is unsure by about that much, and those from the blank were mostly more negative than the measured ones.", "threshold_shift_of_all_cells_V": {"mean": -1.185, "standard_error": 0.087, "cells": 128, "mean_from_the_stack_with_no_layer": -0.92}, "r2SCAN": {"vacuum_step_hafnia_less_silica_eV": 0.444, "slab_gap_eV": 3.699, "highest_filled_state_shares": {"O": 0.95, "Si": 0.0, "Hf": 0.05, "Na": 0.0, "Ca": 0.0}, "lowest_empty_state_shares": {"O": 0.7, "Si": 0.25, "Hf": 0.0, "Na": 0.01, "Ca": 0.04}, "threshold_shift_V": -1.813, "largest_force_left_eV_per_angstrom": 0.06, "dopants": {"Ca": {"effective_coordination_number": 4.87, "oxygen_bond_angstrom": 2.321, "share_of_its_oxygens_on_Si": 0.72, "share_of_its_oxygens_on_Hf": 0.33}, "Na": {"effective_coordination_number": 4.44, "oxygen_bond_angstrom": 2.395, "share_of_its_oxygens_on_Si": 0.67, "share_of_its_oxygens_on_Hf": 0.5}}, "Si_O_Si_bridges": 42, "oxygens_on_one_Si": 12, "O_O_bonds": 0}, "structure_from_the_learned_potentials": {"cell_angstrom": [10.5, 10.5, 28.0], "elements": "O O Si O O O O Si Si O O Si O O O Si O O Si Si Si O O Si O O O Si O O Si Si O O O O O Si Si O O O Si Si O O Si O O Si O O O O O O O O O Si O Si Si O O O O Si Si O O Si Hf O O O Hf Hf O O O Hf O Hf O Hf Hf O O Hf Hf O O O O Hf O O O O Hf Hf O Hf Hf O O O O O O O O O Hf Hf Hf Hf O O O O O Hf O O Hf O O O O Hf O O O Hf Hf O O O Hf O O O Na O O Na Ca O Ca Ca Na Na O O O Ca", "tags": "10001011101011000110110111110011001110110101000100010101111001010000100011221212111121222222212221121212211211221112122212211111111212221122122111111111111111", "positions_angstrom": [[0.108, 3.694, 10.552], [0.514, 7.755, 7.88], [7.578, 5.099, 5.919], [5.448, 2.96, 7.273], [2.625, 3.972, 11.043], [6.96, 9.418, 5.702], [8.718, 4.862, 11.707], [1.256, 1.218, 13.709], [2.729, 0.489, 9.442], [1.35, 4.02, 5.334], [3.532, 8.446, 12.871], [0.034, 3.964, 6.319], [1.622, 1.581, 10.014], [8.609, 6.156, 15.124], [3.249, 5.728, 5.565], [6.077, 6.374, 8.172], [7.47, 6.648, 5.345], [9.954, 6.056, 9.722], [1.427, 2.872, 11.011], [3.808, 7.034, 6.329], [6.523, 1.33, 14.051], [7.583, 2.452, 13.616], [5.039, 7.69, 5.5], [10.253, 9.159, 12.98], [1.066, 9.014, 12.005], [1.097, 2.33, 12.518], [7.663, 2.328, 9.684], [5.671, 6.766, 11.23], [6.71, 7.757, 7.606], [0.316, 5.029, 7.51], [7.851, 0.853, 9.14], [9.484, 7.477, 15.442], [4.504, 6.445, 7.703], [2.979, 3.756, 7.406], [10.407, 0.217, 13.55], [3.213, 10.205, 10.783], [0.759, 5.849, 12.17], [4.164, 3.02, 8.23], [10.207, 5.222, 11.205], [2.52, 0.275, 13.301], [4.05, 3.232, 5.082], [2.054, 5.892, 9.207], [5.555, 2.891, 5.667], [2.653, 9.552, 12.179], [9.461, 0.794, 8.513], [3.743, 1.508, 8.638], [9.966, 0.881, 6.983], [7.724, 10.34, 10.423], [0.534, 10.145, 6.671], [2.902, 4.169, 5.814], [2.411, 9.718, 8.41], [6.381, 6.241, 9.756], [6.595, 4.036, 5.154], [4.974, 1.706, 14.136], [0.008, 2.388, 6.707], [6.721, 10.456, 12.99], [6.26, 8.326, 11.397], [4.405, 4.183, 9.361], [4.091, 6.359, 10.839], [0.559, 6.25, 8.521], [9.084, 4.483, 5.753], [7.313, 9.537, 11.773], [1.488, 8.949, 7.324], [6.127, 5.982, 12.504], [8.576, 0.774, 6.173], [6.12, 1.372, 5.492], [6.996, 5.216, 7.454], [7.029, 0.372, 6.428], [3.252, 5.165, 10.085], [2.605, 8.134, 6.438], [6.599, 0.377, 8.052], [6.583, 7.89, 5.981], [1.563, 1.986, 17.342], [6.002, 10.43, 18.147], [6.475, 5.51, 22.91], [1.556, 0.262, 21.104], [4.113, 3.912, 18.801], [2.667, 9.009, 21.386], [6.87, 0.796, 15.604], [9.333, 3.761, 20.906], [2.728, 7.079, 17.782], [1.638, 5.333, 17.452], [7.79, 7.225, 17.518], [9.467, 3.721, 18.735], [4.033, 2.012, 22.874], [1.932, 8.992, 17.479], [0.08, 0.259, 22.491], [4.086, 0.263, 20.91], [9.281, 2.012, 22.865], [2.67, 2.012, 21.395], [7.917, 5.51, 21.382], [9.28, 5.515, 22.861], [6.476, 9.005, 22.91], [2.93, 3.628, 17.16], [1.224, 2.01, 22.918], [5.331, 0.257, 22.495], [4.083, 3.759, 20.911], [2.871, 2.027, 19.221], [8.525, 8.799, 15.57], [6.802, 3.758, 21.103], [6.996, 5.442, 17.107], [5.33, 7.257, 22.488], [2.742, 5.706, 15.518], [5.331, 3.758, 22.496], [7.919, 2.009, 21.388], [8.105, 5.365, 19.174], [2.597, 5.103, 19.252], [1.553, 3.76, 21.105], [5.208, 5.442, 18.017], [5.805, 5.724, 15.539], [9.33, 7.259, 20.899], [6.803, 0.259, 21.101], [0.343, 3.688, 17.127], [2.882, 8.47, 15.711], [7.046, 1.743, 17.548], [0.078, 3.76, 22.494], [7.217, 9.133, 17.142], [2.667, 5.512, 21.388], [1.222, 5.513, 22.912], [9.334, 0.264, 20.903], [7.901, 3.604, 17.115], [4.081, 7.258, 20.904], [6.476, 2.006, 22.914], [4.184, 0.463, 18.796], [8.093, 2.101, 19.261], [3.168, 0.421, 17.052], [9.823, 0.054, 18.869], [5.312, 2.341, 18.3], [0.086, 5.54, 18.812], [2.986, 9.364, 19.15], [10.46, 8.018, 14.146], [0.078, 7.26, 22.486], [8.242, 9.02, 19.195], [1.55, 7.26, 21.094], [4.033, 9.008, 22.861], [7.917, 9.009, 21.38], [4.133, 6.907, 16.35], [0.636, 0.107, 17.203], [6.801, 7.259, 21.093], [1.225, 9.007, 22.91], [9.43, 7.201, 18.799], [9.282, 9.011, 22.856], [4.031, 5.513, 22.866], [0.164, 1.956, 18.904], [8.874, 2.254, 11.799], [8.507, 0.308, 17.409], [1.401, 1.837, 15.16], [9.338, 0.559, 15.442], [7.932, 4.437, 9.644], [0.308, 8.74, 18.886], [7.537, 4.732, 13.658], [4.166, 10.198, 15.035], [3.76, 3.532, 14.973], [6.639, 7.577, 14.223], [8.773, 8.959, 12.333], [0.026, 7.239, 16.709], [5.563, 8.455, 16.174], [2.018, 6.897, 13.671]]}, "structure_after_r2SCAN": {"cell_angstrom": [10.5, 10.5, 28.0], "elements": "O O Si O O O O Si Si O O Si O O O Si O O Si Si Si O O Si O O O Si O O Si Si O O O O O Si Si O O O Si Si O O Si O O Si O O O O O O O O O Si O Si Si O O O O Si Si O O Si Hf O O O Hf Hf O O O Hf O Hf O Hf Hf O O Hf Hf O O O O Hf O O O O Hf Hf O Hf Hf O O O O O O O O O Hf Hf Hf Hf O O O O O Hf O O Hf O O O O Hf O O O Hf Hf O O O Hf O O O Na O O Na Ca O Ca Ca Na Na O O O Ca", "tags": "10001011101011000110110111110011001110110101000100010101111001010000100011221212111121222222212221121212211211221112122212211111111212221122122111111111111111", "positions_angstrom": [[0.057, 3.684, 10.342], [0.514, 7.755, 7.88], [7.578, 5.099, 5.919], [5.448, 2.96, 7.273], [2.57, 3.88, 10.921], [6.96, 9.418, 5.702], [8.691, 4.745, 11.623], [1.025, 1.088, 13.442], [2.718, 0.495, 9.401], [1.35, 4.02, 5.334], [3.49, 8.412, 12.707], [0.034, 3.964, 6.319], [1.539, 1.537, 9.865], [8.732, 6.04, 14.536], [3.249, 5.728, 5.565], [6.077, 6.374, 8.172], [7.47, 6.648, 5.345], [9.911, 6.073, 9.674], [1.332, 2.833, 10.845], [3.808, 7.034, 6.329], [6.348, 1.139, 13.755], [7.451, 2.261, 13.45], [5.039, 7.69, 5.5], [10.203, 9.034, 12.636], [1.033, 8.929, 11.674], [0.956, 2.275, 12.325], [7.64, 2.234, 9.737], [5.601, 6.663, 11.182], [6.71, 7.757, 7.606], [0.316, 5.029, 7.51], [7.856, 0.795, 9.127], [9.446, 7.35, 15.058], [4.504, 6.445, 7.703], [2.979, 3.756, 7.406], [10.19, 0.129, 13.104], [3.243, 10.249, 10.726], [0.761, 5.752, 12.023], [4.164, 3.02, 8.23], [10.15, 5.166, 11.105], [2.308, 0.147, 13.155], [4.05, 3.232, 5.082], [2.051, 5.89, 9.164], [5.555, 2.891, 5.667], [2.585, 9.488, 12.009], [9.461, 0.794, 8.513], [3.743, 1.508, 8.638], [9.966, 0.881, 6.983], [7.735, 10.163, 10.272], [0.534, 10.145, 6.671], [2.902, 4.169, 5.814], [2.411, 9.718, 8.41], [6.338, 6.156, 9.731], [6.595, 4.036, 5.154], [4.792, 1.464, 13.684], [0.008, 2.388, 6.707], [6.729, 10.281, 12.783], [6.175, 8.207, 11.266], [4.413, 4.176, 9.348], [4.02, 6.304, 10.807], [0.559, 6.25, 8.521], [9.084, 4.483, 5.753], [7.294, 9.353, 11.597], [1.488, 8.949, 7.324], [6.061, 5.829, 12.412], [8.576, 0.774, 6.173], [6.12, 1.372, 5.492], [6.996, 5.216, 7.454], [7.029, 0.372, 6.428], [3.208, 5.118, 10.046], [2.605, 8.134, 6.438], [6.599, 0.377, 8.052], [6.583, 7.89, 5.981], [1.315, 1.658, 17.012], [5.754, 10.096, 17.79], [6.188, 5.159, 22.547], [1.269, -0.089, 20.741], [3.801, 3.534, 18.464], [2.38, 8.658, 21.023], [6.549, 0.56, 15.304], [9.046, 3.41, 20.542], [2.492, 6.739, 17.458], [1.416, 5.006, 17.072], [7.658, 6.842, 17.095], [9.23, 3.375, 18.381], [3.746, 1.661, 22.511], [1.668, 8.632, 17.101], [-0.206, -0.092, 22.128], [3.799, -0.088, 20.547], [8.995, 1.661, 22.502], [2.383, 1.661, 21.032], [7.63, 5.158, 21.019], [8.993, 5.164, 22.498], [6.19, 8.654, 22.547], [2.686, 3.292, 16.777], [0.937, 1.659, 22.555], [5.045, -0.095, 22.132], [3.797, 3.408, 20.548], [2.606, 1.686, 18.862], [8.372, 8.572, 15.251], [6.516, 3.406, 20.74], [6.711, 5.078, 17.021], [5.043, 6.906, 22.125], [2.655, 5.405, 15.192], [5.044, 3.407, 22.133], [7.632, 1.658, 21.025], [7.819, 5.022, 18.869], [2.284, 4.737, 18.879], [1.266, 3.409, 20.742], [4.872, 5.144, 17.761], [5.728, 5.39, 15.324], [9.044, 6.908, 20.536], [6.516, -0.093, 20.738], [0.096, 3.363, 16.801], [2.753, 8.148, 15.41], [6.781, 1.414, 17.224], [-0.209, 3.409, 22.13], [7.043, 8.796, 16.843], [2.38, 5.161, 21.025], [0.936, 5.161, 22.549], [9.048, -0.087, 20.54], [7.659, 3.287, 16.799], [3.794, 6.906, 20.541], [6.189, 1.655, 22.551], [3.925, 0.115, 18.43], [7.852, 1.743, 18.913], [2.937, 0.13, 16.679], [9.57, -0.243, 18.522], [5.052, 2.025, 17.96], [-0.206, 5.23, 18.377], [2.724, 9.025, 18.765], [10.49, 8.04, 13.894], [-0.209, 6.908, 22.122], [7.964, 8.675, 18.813], [1.263, 6.909, 20.73], [3.746, 8.657, 22.498], [7.63, 8.658, 21.017], [3.985, 6.573, 16.112], [0.397, -0.222, 16.879], [6.514, 6.908, 20.73], [0.938, 8.656, 22.547], [9.232, 6.905, 18.464], [8.995, 8.659, 22.493], [3.744, 5.161, 22.503], [-0.085, 1.637, 18.574], [8.882, 2.141, 11.769], [8.268, 0.006, 17.048], [1.007, 1.631, 14.912], [9.066, 0.343, 15.055], [7.83, 4.338, 9.642], [0.047, 8.439, 18.589], [7.444, 4.523, 13.578], [4.08, 9.901, 14.763], [3.681, 3.315, 14.614], [6.644, 7.288, 14.085], [8.738, 8.678, 12.051], [-0.039, 7.094, 16.343], [5.403, 8.119, 15.872], [1.997, 6.809, 13.511]]}, "run_times": ["melt and quench of 2 cells with the learned potential PET-MAD, 64 runs (158 atoms): 2,185 to 5,118 s each on 4 vCPUs (AMD EPYC, Intel Xeon).", "r²SCAN relaxation, 128 runs (158 atoms): 114 to 1,376 s each on 16 vCPUs (AMD EPYC, Intel Xeon).", "HSE06 single point, 4 runs (158 atoms): 381 to 628 s each on 16 vCPUs (AMD EPYC)."]}